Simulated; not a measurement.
{"formula": "Cu2VO3(AsO4)", "space_group": "Cm", "property": "dielectric response", "method": {"name": "r²SCAN finite displacements for the vibrations and the Born charges, by forces and Berry phases, and HSE06 perturbation theory for the electronic permittivity, at 0 K, in its magnetic order", "program": "dft", "known_error": "In our tests of this method on magnetic insulators in which HSE06 gave a value, most of them with a U, the electronic permittivity was typically 5% from the measured one (12 crystals, whose mean errors reached 10%), and the static one typically 7% (15, many measured at room temperature, whose mean errors reached 21%)."}, "notes": ["Perturbation theory here doesn't take r²SCAN with spin, so the electronic permittivity is HSE06's, on the same structure.", "The indices and the reflectance, at normal incidence, hold well below the gap and above the vibrations, and the polarisability is by Clausius and Mossotti's relation. A single permittivity is a mean over directions, and the single index and the reflectance follow from the mean electronic permittivity. The principal indices are listed lowest first, and the birefringence is their spread.", "Tensors have x along a and y in the plane of a and b, and a Born tensor is that of the atom at its site's listed position, with a row for each direction of the field. An element's sites are numbered in the structure's order.", "The listed frequencies are harmonic, at Γ and transverse, with each degenerate set given once. Stability away from Γ wasn't calculated.", "The static permittivity is for a cell that keeps its shape, so it leaves out any part from a piezoelectric strain.", "The remaining notes are on the crystal's structure and ground state.", "r²SCAN can choose the wrong magnetic order, or give one to a crystal that really has none."], "caution": "Some of these results are doubtful; see the notes after them.", "values": {"static_permittivity": 11.9, "electronic_permittivity": 3.83, "ionic_permittivity": 8.06, "refractive_index": 1.96, "principal_refractive_indices": [1.835, 2.011, 2.02], "birefringence": 0.185, "reflectance_below_the_gap": 0.105, "electronic_polarisability_Å3_per_formula_unit": 16.1, "static_permittivity_tensor": [[11.8, 0, -5.6], [0, 9.29, 0], [-5.6, 0, 14.6]], "electronic_permittivity_tensor": [[3.46, 0, 0.24], [0, 4.05, 0], [0.24, 0, 3.99]], "born_charges_e": [{"site": "Cu", "mean": 2.27, "tensor": [[1.81, 0.04, 0.22], [0.01, 2.68, 0.01], [0.29, -0.09, 2.31]]}, {"site": "V", "mean": 4.45, "tensor": [[4.08, 0, 0.16], [0, 4.48, 0], [0.01, 0, 4.81]]}, {"site": "As", "mean": 4.34, "tensor": [[4.6, 0, 0.25], [0, 4.04, 0], [-0.29, 0, 4.38]]}, {"site": "O1", "mean": -2.03, "tensor": [[-1.72, 0, -1.26], [0, -1.19, 0], [-1.41, 0, -3.18]]}, {"site": "O2", "mean": -2.22, "tensor": [[-4.51, 0, 1.01], [0, -0.9, 0], [1.2, 0, -1.25]]}, {"site": "O3", "mean": -1.97, "tensor": [[-1.37, 0, -0.72], [0, -1.78, 0], [-0.45, 0, -2.76]]}, {"site": "O4", "mean": -1.8, "tensor": [[-1.55, -0.1, -0.04], [-0.1, -2.22, -0.65], [0.04, -0.81, -1.65]]}, {"site": "O5", "mean": -1.75, "tensor": [[-0.8, 0.03, 0.1], [0.11, -2.78, -1.56], [0.14, -1.56, -1.67]]}], "infrared_active_frequencies_cm-1": [34, 53, 57, 122, 136, 143, 182, 184, 237, 256, 256, 272, 292, 297, 326, 362, 375, 380, 419, 423, 444, 473, 523, 736, 791, 803, 817, 904, 921, 963], "permittivity_that_each_adds": [0.61, 3.7, 0.0, 0.36, 0.01, 0.0, 0.0, 0.39, 0.29, 0.24, 0.0, 0.2, 0.01, 0.08, 0.04, 0.03, 0.08, 0.18, 0.05, 0.23, 0.13, 0.05, 0.11, 0.42, 0.2, 0.05, 0.16, 0.18, 0.21, 0.06], "other_optical_frequencies_cm-1": [], "highest_polar_longitudinal_frequency_cm-1": 1019}, "structure": {"cell": {"a": 7.316, "b": 8.199, "c": 4.986, "beta": 111.84}, "sites": [["Cu", "4b", 0, 0.184, 0], ["V", "2a", 0.3165, 0, 0.5581], ["As", "2a", 0.7281, 0, 0.3752], ["O", "2a", 0.1005, 0, 0.2468], ["O", "2a", 0.5118, 0, 0.4332], ["O", "2a", 0.9092, 0, 0.7094], ["O", "4b", 0.2277, 0.3289, 0.1892], ["O", "4b", 0.3279, 0.1642, 0.7586]], "relaxed_in": "r²SCAN", "starting_structure": "a calculated one from the Open Quantum Materials Database"}, "ground_state": {"method": "r²SCAN", "program": "dft", "energy_above_hull_meV_per_atom": 10, "magnetic_order": "antiferromagnetic"}, "notes_on_the_results": {"notes": ["Of the 8.06 that the ions add to the mean permittivity, 3.70 comes from the vibration at 53 cm⁻¹ (kinetic energy 46% Cu and 37% O). The lowest vibration that adds 0.1 or more is at 34 cm⁻¹ (71% O and 24% Cu), and adds 0.61. The polar vibrations' mean frequency, weighted by what each adds and taken over inverse squares, is 65 cm⁻¹.", "The lowest optical vibration's kinetic energy is 71% O and 24% Cu, and the highest one's 96% O.", "Where the gap without exact exchange is narrow or closed, as it is here, HSE06's electronic permittivity can be far off.", "For comparison, the crystal was relaxed again and calculated wholly in PBEsol, with a U of 7 eV on Cu and 2.4 eV on V. Its volume there is 1.6% smaller. Its gap on the k-mesh is then 1.70 eV. That gives a mean electronic permittivity of 4.85 and a static one of 13.6, with the lowest vibration at 36 cm⁻¹. That relaxation, and any run in PBEsol with phonons or Berry phases, count in this record's times, but not in its values.", "The remaining notes are on the crystal's structure and ground state.", "The crystal's relaxation moved far from the starting structure.", "Without a U, the gap in r²SCAN of a compound with moments on an open d shell can be several times too narrow."]}, "run_times": {"this_property": ["r²SCAN finite-difference Γ-point phonons with their ground state, 2 runs (22 atoms, spin-polarised): 23 min (108 k-points) and 64 min (324 k-points) on 16 vCPUs (AMD EPYC).", "r²SCAN single point with Berry-phase polarisation, 39 runs (22 atoms, 240 k-points, spin-polarised): 47 s to 1.7 min each on 16 vCPUs (AMD EPYC), summing to 50 min.", "HSE06 single point (22 atoms, 36 k-points, spin-polarised): 1.7 min on 16 vCPUs (AMD EPYC).", "HSE06 DFPT permittivity and Born charges with their ground state (22 atoms, 36 k-points, further k-points of its own for the field's response, spin-polarised): 8.6 min on 32 vCPUs (AMD EPYC).", "PBEsol+U single point, 4 runs (22 atoms, spin-polarised): from 16 s (20 k-points, light settings) to 34 s (40 k-points) on 4 vCPUs (AMD EPYC), summing to 96 s.", "PBEsol+U single point (22 atoms, 144 k-points, spin-polarised): 39 s on 16 vCPUs (AMD EPYC).", "PBEsol+U search for the lowest filling of the orbitals, 2 runs (22 atoms, 12 k-points, spin-polarised, light settings): 14 to 33 s each on 4 vCPUs (AMD EPYC).", "PBEsol+U relaxation (22 atoms, 40 k-points, spin-polarised, 9 steps): 30 s on 16 vCPUs (AMD EPYC).", "PBEsol+U single point with band energies, 2 runs (22 atoms, 144 k-points, spin-polarised): 23 s (bands at 10 k-points) and 48 s (bands at 86 k-points) on 16 vCPUs (AMD EPYC).", "PBEsol+U DFPT Γ-point phonons, permittivity and Born charges with their ground state (22 atoms, 60 k-points, further k-points of its own for the field's response, spin-polarised): 3.3 min on 16 vCPUs (AMD EPYC).", "PBEsol+U DFPT Γ-point phonons with their ground state (22 atoms, 240 k-points, spin-polarised): 7.8 min on 16 vCPUs (AMD EPYC).", "Together these used 45 vCPU-hours."]}}